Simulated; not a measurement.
{"reaction": "Si2H6 + NH3 → SiH3(NH2) + SiH4", "what": "Exchange of SiH3 in disilane with NH3, in the gas", "ligands": {"SiH3": "silyl", "NH2": "amido"}, "about": "Each species is calculated as one uncharged molecule in vacuum, in its lowest form found, whatever its form in a real solid, liquid or vapour. Molecules are chosen to fill series, and some have never been made.", "series": ["Exchange of X in SiH3X with NH3, in the gas", "Exchange of SiH3 in SiH3(SiH3) with a co-reactant, in the gas"], "method": {"program": "The DFT code, in Gaussian basis sets, with all electrons and scalar relativity (X2C).", "structures": "Shapes, conformers and spins were searched with the learned potential OrbMol-v2. The lowest few of each spin were then relaxed in PBE0-D3(BJ), which also gave the harmonic vibrations. That used x2c-TZVPPall on C and H, and the energies' basis on other atoms.", "energies": "Single points on those structures, each with a search for lower electronic states, in x2c-TZVPPall (quadruple zeta from K on) with added diffuse functions, and with no counterpoise correction. Open shells are unrestricted, and so is a singlet where that lowers it. Each species has the spin that is lowest in ωB97M-V, which is the main method. ωB97M(2) is a double hybrid.", "CCSD(T)": "On restricted Hartree–Fock orbitals, in x2c-TZVPPall, plus MP2's change on going to x2c-QZVPPall with added diffuse functions. Hf to Hg instead have cc-pwCVTZ-PP and cc-pwCVQZ-PP, with core potentials. The valence is correlated, with any shells just under it, and the rest is frozen. It isn't extrapolated to a complete basis.", "thermal_terms": "An ideal gas at 1 bar, of rigid rotors with PBE0-D3(BJ)'s unscaled harmonic vibrations. The entropy of modes under about 100 cm⁻¹ is damped by Grimme's formula. Only one conformer counts, so entropies and free energies of floppy molecules are rough. All the methods share these terms, and the spin–orbit shift.", "charges_and_bond_orders": "Intrinsic charges and spin populations come from the DFT code's own form of intrinsic atomic orbitals, and bond orders are Wiberg–Mayer indices in similar orbitals.", "spin_orbit_coupling": "Only degenerate radicals' first-order lowering is counted, from their PBE0 orbitals, or for a free atom from the DFT code's built-in PBE atom."}, "check_against_measurements": "This reaction counts as unchecked, as the check had too few cases like it. On 30 measured exchange enthalpies (nearly all the mean, per ligand, of replacing all of a centre's halides, methyls or hydrides with HF or water), ωB97M-V is off by a mean of 5 kJ/mol (11%), and passes the marks that were set beforehand.", "check_of_the_search": "Of 139 random reactions that were searched again, with 2.5 times the effort and other random starts, 0 of 263 species and 2 of 32 saddles came out over 4 kJ/mol lower. The largest fall in a barrier was 41 kJ/mol (13%). The reaction enthalpies moved by a mean of 0.1 kJ/mol (0.04%). That leaves out 1 whose repeat hadn't ended.", "products_less_reactants": {"enthalpy_at_298_K_kJ_per_mol": {"ωB97M-V": -48.3, "PBE0-D3(BJ)": -30.1, "r²SCAN-D4": -38.1, "ωB97M(2)": -48.7, "CCSD(T)": -45.3}, "agreement": "The 5 values agree on its sign. They span 19 kJ/mol, or 39% of ωB97M-V's.", "its_parts_kJ_per_mol": {"ωB97M-V electronic energy": -41.7, "spin–orbit shift": 0.0, "PBE0-D3(BJ) zero-point energy": -5.0, "heating to 298 K": -1.6}, "PBE0-D3(BJ)_entropy_at_298_K_J_per_mol_K": 3, "ωB97M-V_Gibbs_energy_at_1_bar_kJ_per_mol": {"298 K": -49, "500 K": -49, "700 K": -50}, "D3(BJ)_dispersion's_part_of_PBE0's_value_kJ_per_mol": 1.7}, "barrier": {"path": "One step, in the reactant's spin, in which one molecule of the co-reactant binds to the centre, and passes a hydrogen to the leaving ligand's donor atom. No other mechanism was searched, and one may be faster. Any complex of the two reactants isn't calculated here. Where a Lewis acid meets a base such as NH3 or H2O, the barrier from their complex can be higher by 100 kJ/mol or more.", "search": "It's the lowest found in 16 tries with the learned potential OrbMol-v2, refined in PBE0-D3(BJ). It was followed downhill to both sides in PBE0-D3(BJ) too.", "check_against_measurements": "This kind of step is unchecked, as the check had no such case. A check on 9 measured activation energies (of β-hydride elimination from alkyls of B, Al and Ga, and of the decay of SiH4, Si2H6 and GeH4) missed its marks, as only 5 gave a saddle in PBE0. With ωB97M-V added for such saddles, 9 of the same cases give one, and ωB97M-V is off by a mean of 10 kJ/mol (6.3%), and most on Si2H6, whose saddle lies under its products. Its changes between like molecules are 83% off, and too few are clear for a verdict.", "from_the_separate_reactants_to_the_saddle_without_tunnelling": {"enthalpy_at_298_K_kJ_per_mol": {"ωB97M-V": 156.2, "PBE0-D3(BJ)": 147.2, "r²SCAN-D4": 150.4, "ωB97M(2)": 163.5, "CCSD(T)": 167.0}, "agreement": "The 5 values agree on its sign. They span 20 kJ/mol, or 13% of ωB97M-V's.", "its_parts_kJ_per_mol": {"ωB97M-V electronic energy": 160.0, "spin–orbit shift": 0.0, "PBE0-D3(BJ) zero-point energy": 0.3, "heating to 298 K": -4.2}, "PBE0-D3(BJ)_entropy_at_298_K_J_per_mol_K": -126, "ωB97M-V_Gibbs_energy_at_1_bar_kJ_per_mol": {"298 K": 194, "500 K": 220, "700 K": 247}, "D3(BJ)_dispersion's_part_of_PBE0's_value_kJ_per_mol": -8.6}, "saddle_in_PBE0-D3(BJ)": {"imaginary_wavenumber_cm⁻¹": 311, "breaking": [{"bond": "N–H", "length_Å": 1.096, "order": 0.62}, {"bond": "Si–Si", "length_Å": 3.046, "order": 0.27}], "forming": [{"bond": "Si–H", "length_Å": 2.211, "order": 0.23}, {"bond": "Si–N", "length_Å": 1.869, "order": 0.62}], "moving_hydrogen's_intrinsic_charge_e": 0.28, "centre's_intrinsic_charge_e": 0.67, "atoms_Å": "Si 0.000 0.000 0.000; H 0.460 0.276 -1.370; H -1.161 -0.943 -0.116; H 0.935 -0.597 0.967; Si 2.078 2.194 0.385; H 2.310 3.371 -0.525; H 3.023 1.160 -0.172; H 2.760 2.607 1.662; N -0.979 1.416 0.729; H -0.092 2.057 0.787; H -1.700 1.788 0.115; H -1.389 1.218 1.639"}}, "rates": {"method": "Transition-state theory for this one path, with no tunnelling or recrossing, for a free precursor molecule in 100 Pa of the co-reactant. It's capped where the step or its reverse would outrun the collisions of hard spheres 5 Å across. Where the two bind by over about 90 kJ/mol, most of the precursor can be held as their complex, and reacts more slowly than this. It's the forward rate alone, in the high-pressure limit, so a small molecule at a reactor's pressure can be far slower, and a surface far faster. The rates aren't checked against measurements, and an error of 10 kJ/mol changes one 8-fold at 300 °C. The methods share their entropies, whose error can be tenfold too, and isn't in the spread.", "200 °C": {"log10_of_the_rate_per_s": {"ωB97M-V": -13.9, "PBE0-D3(BJ)": -12.9, "r²SCAN-D4": -13.3, "ωB97M(2)": -14.7, "CCSD(T)": -15.1}, "spread_across_methods_in_powers_of_ten": 2.2, "in_ωB97M-V": {"set_by": "the saddle", "ΔH_kJ_per_mol": 156, "log10_of_the_prefactor_of_exp(−ΔH/RT)_per_s": 3.3}}, "300 °C": {"log10_of_the_rate_per_s": {"ωB97M-V": -10.9, "PBE0-D3(BJ)": -10.1, "r²SCAN-D4": -10.4, "ωB97M(2)": -11.6, "CCSD(T)": -11.9}, "spread_across_methods_in_powers_of_ten": 1.8, "in_ωB97M-V": {"set_by": "the saddle", "ΔH_kJ_per_mol": 157, "log10_of_the_prefactor_of_exp(−ΔH/RT)_per_s": 3.4}}, "400 °C": {"log10_of_the_rate_per_s": {"ωB97M-V": -8.7, "PBE0-D3(BJ)": -8.0, "r²SCAN-D4": -8.3, "ωB97M(2)": -9.3, "CCSD(T)": -9.6}, "spread_across_methods_in_powers_of_ten": 1.5, "in_ωB97M-V": {"set_by": "the saddle", "ΔH_kJ_per_mol": 157, "log10_of_the_prefactor_of_exp(−ΔH/RT)_per_s": 3.5}}}, "species": [{"species": "Si2H6", "name": "disilane", "formula": "H6Si2", "spin": "singlet", "starts_relaxed": {"by the learned potential": 16, "by DFT, until clearly higher": 4}, "in_PBE0-D3(BJ)": {"bonds_to_the_centre": [{"ligand": "H", "count": 3, "distances_Å": {"Si–H": 1.487}, "bond_order": 0.97, "relaxed_force_constant_N_per_m": 280, "ligand's_intrinsic_charge_e": -0.1}, {"ligand": "SiH3", "count": 1, "distances_Å": {"Si–Si": 2.338}, "bond_order": 1.01, "relaxed_force_constant_N_per_m": 170, "ligand's_intrinsic_charge_e": 0.0}], "angles_degrees": {"H–Si–H": [109], "H–Si–Si": [110]}, "centre's_charge_e": {"intrinsic": 0.3}, "dipole_moment_D": 0.0, "highest_filled_level_eV": -8.38, "orbital_gap_eV": 8.18, "zero_point_energy_kJ_per_mol": 127.6, "entropy_at_298_K_J_per_mol_K": 274, "strongest_harmonic_infrared_bands_[cm⁻¹,km/mol]": [[362, 36], [834, 469], [945, 149], [2204, 104], [2224, 351]], "atoms_Å": "Si 0.000 0.000 0.000; H 0.661 -0.787 -1.074; H -1.338 0.432 -0.483; H -0.184 -0.876 1.187; Si 1.300 1.860 0.560; H 1.485 2.737 -0.627; H 2.638 1.428 1.043; H 0.639 2.648 1.634"}}, {"species": "NH3", "name": "ammonia", "formula": "H3N", "smiles": "N", "spin": "singlet"}, {"species": "SiH3(NH2)", "name": "aminosilane", "formula": "H5NSi", "spin": "singlet", "starts_relaxed": {"by the learned potential": 24, "by DFT, until clearly higher": 3}, "in_PBE0-D3(BJ)": {"bonds_to_the_centre": [{"ligand": "H", "count": 3, "distances_Å": {"Si–H": 1.485}, "bond_order": 0.94, "relaxed_force_constant_N_per_m": 283, "ligand's_intrinsic_charge_e": -0.14}, {"ligand": "NH2", "count": 1, "distances_Å": {"Si–N": 1.721}, "bond_order": 0.92, "relaxed_force_constant_N_per_m": 386, "ligand's_intrinsic_charge_e": -0.36}], "angles_degrees": {"H–Si–H": [107, 111], "H–Si–N": [108, 116]}, "centre's_charge_e": {"intrinsic": 0.81, "Bader": 2.83}, "dipole_moment_D": 1.26, "highest_filled_level_eV": -7.46, "orbital_gap_eV": 7.09, "zero_point_energy_kJ_per_mol": 131.9, "entropy_at_298_K_J_per_mol_K": 264, "strongest_harmonic_infrared_bands_[cm⁻¹,km/mol]": [[393, 173], [920, 143], [978, 249], [2172, 169], [2226, 208]], "atoms_Å": "Si 0.000 0.000 0.000; H -0.467 -1.001 -0.991; H 0.239 1.310 -0.655; H -1.098 0.192 0.994; N 1.500 -0.551 0.638; H 2.062 0.069 1.198; H 1.583 -1.497 0.972"}}, {"species": "SiH4", "name": "silane", "formula": "H4Si", "smiles": "[SiH4]", "spin": "singlet"}], "run_times": ["search over shapes, conformers and spins, with the learned potential OrbMol-v2, 4 runs (4 to 8 atoms): 10 to 56 s each on 4 vCPUs (AMD EPYC).", "PBE0-D3(BJ) relaxations and vibrations, in the DFT code, 4 runs (4 to 8 atoms): 7 to 24 s each on 4 vCPUs (AMD EPYC).", "single points in four functionals, with PBE0's charges and bond orders, in the DFT code, 5 runs (4 to 12 atoms): 12 to 30 s each on 4 vCPUs (AMD EPYC).", "CCSD(T) in a triple-zeta basis, and MP2 in a quadruple-zeta one, in the DFT code, 2 runs (8 to 12 atoms): 8 to 24 s each on 8 vCPUs (AMD EPYC).", "CCSD(T) in a triple-zeta basis, and MP2 in a quadruple-zeta one, in the DFT code, 3 runs (4 to 7 atoms): 3 to 10 s each on 4 vCPUs (AMD EPYC).", "search for the saddle point, with the learned potential OrbMol-v2 (12 atoms): 158 s on 4 vCPUs (AMD EPYC).", "PBE0-D3(BJ) saddle search and vibrations, in the DFT code (12 atoms): 94 s on 4 vCPUs (AMD EPYC)."]}